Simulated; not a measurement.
{"formula": "LaYRu4P4", "space_group": "P4/mmm", "property": "optical response and colour of a metal", "method": {"name": "r²SCAN", "program": "dft", "known_error": "In our tests on 21 metals, its reflectance near 633 nm missed the measured one by 4 percentage points in the median, but by 19 to 28 in copper, TiN and AuAl₂, and in an earlier test by 38 in VN."}, "notes": ["The spectrum is that of independent particles, without local fields or spin–orbit coupling. The free electrons' damping isn't calculated, but taken as 0.1 eV. The transitions between bands are smeared by 0.1 eV, and their lifetimes, which would smooth peaks and dips, are left out.", "A reflectance is a flat surface's at normal incidence, and the colour is that of its mirror reflection in daylight. They and ε are means over polarisations. The film is free-standing and has that mean ε, and the sunlight is AM1.5G. The sphere is far smaller than the wavelength, and a value for a range is a mean over photon energy.", "r²SCAN misplaces the f levels of La, so the transitions from or to them are unreliable.", "The lowest plasmon is taken as the first energy at which ε₁ rises through zero with an ε₂ under 2, or under 5 if that zero is sharp. The strongest peak of energy loss can lie far higher. Over 8 eV ε₁ often grazes zero, so the plasmon can be many eV wide, and another zero could have counted. Its energy hasn't been tested against measurement."], "values": {"unscreened_plasma_energy_of_free_electrons_eV": 4.17, "least_unscreened_plasma_energy_over_polarisations_eV": 3.8, "polarisation_of_plasmon_and_onset": "along c", "lowest_plasmon_eV": 17.8, "interband_onset_eV": null, "reflectance_percent": {"450 nm": 44, "550 nm": 44, "633 nm": 41, "650 nm": 42}, "permittivity_at_633_nm": {"ε1": 7.0, "ε2": 12}, "interband_ε2": {"0.5 eV": 31, "0.75 eV": 22, "1 eV": 21, "1.25 eV": 15, "1.5 eV": 13, "2 eV": 12, "3 eV": 12, "5 eV": 10}, "colour_CIELAB": {"L*": 72, "a*": -1, "b*": 0, "C*": 1}, "sunlight_absorbed_by_an_opaque_piece_percent": 50, "daylight_through_a_10_nm_film_percent": 30, "width_of_hyperbolic_range_eV": 0.0, "absorption_of_a_small_sphere_in_water_um2_per_um3": {"400 to 700 nm": 15, "700 to 1350 nm": 7.3}, "mean_interband_ε2_from_800_to_2500_nm": 19}, "structure": {"cell": {"a": 4.028, "c": 10.289}, "sites": [["La", "1a", 0, 0, 0], ["Y", "1d", 0.5, 0.5, 0.5], ["Ru", "4i", 0, 0.5, 0.2688], ["P", "2g", 0, 0, 0.3807], ["P", "2h", 0.5, 0.5, 0.1544]], "relaxed_in": "r²SCAN", "starting_structure": "a guess, made by putting other elements into another crystal's structure, and relaxing or resizing it with learned potentials"}, "ground_state": {"method": "r²SCAN", "program": "dft", "energy_above_hull_meV_per_atom": 0, "magnetic_order": "none"}, "notes_on_the_results": {"notes": ["The free electrons' plasma energy is 4.17 eV (3.8 across c and 4.8 along c). The plasmon is given for light polarised along c, where the crystal conducts best. That polarisation's ε₁ first rises through zero at 2.00 eV, but with an ε₂ of 8.6 that is too damped to count as a plasmon. The lowest zero that is sharp, or has little loss, is the plasmon at 17.80 eV.", "Up to 8 eV, the mean ε₂ of the transitions between bands has local peaks of 16 at 2.6 eV and 11 at 4.6 eV. For light polarised along c, the ε₂ of the transitions between bands is already over 1 at 0.3 eV, the lowest energy that is looked at, so no onset is given. A clear window, in which it stays under 1 just above the plasmon, is looked for only where the plasmon lies under 5 eV.", "At 633 nm, by axis, ε is 11 + 14i across c and −0.23 + 8.4i along c. Depending on the polarisation, it reflects 42% across c and 40% along c, a contrast of 2 points.", "The absorption of a small sphere of it in water has no strong, clear peak between 0.5 and 5 eV, but rises to 40 μm² per μm³ by 5 eV. The sphere's plasmon needs ε₁ near −3.5 and a small ε₂.", "From 0.74 eV to 2.00 eV, ε₁ is negative for one polarisation and positive for another, and that is the widest of several such stretches. But to count as hyperbolic it has to be larger in size than ε₂ in both, and no such range is 0.05 eV wide. Within that stretch it comes nearest at 1.56 eV, where ε is 9.8 + 15i across c and −8.0 + 9.0i along c."]}, "run_times": {"this_property": ["r²SCAN single point with independent-particle optics (10 atoms, 384 k-points, 87 empty bands, k·p interpolation between the k-points): 31 min on 4 vCPUs (AMD EPYC)."]}}